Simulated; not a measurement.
{"formula": "Ni2IrSi", "space_group": "P4/mmm", "property": "electric field gradients and quadrupole couplings", "method": {"name": "r²SCAN", "program": "our DFT code", "known_error": "These runs use our DFT code's usual PAW data, as the ground state did."}, "notes": ["The gradients are for atoms at rest. Vzz is the tensor's principal value of largest size. A coupling is the size of eQVzz/h, for the isotope's tabulated quadrupole moment Q (Stone, IAEA, INDC(NDS)-0833, 2021).", "Spin–orbit coupling is left out, which can move the gradients at and beside Ir. In our tests it moved some heavy elements' by next to nothing, and Bi's in Bi₂Se₃ by over half.", "The gradients are those of the magnetic state, whose order, uneven filling of the orbitals or slight distortion can give a site a gradient or an asymmetry that the structure's symmetry forbids. Where it makes a site's atoms differ, the largest is given. An NQR line leaves out the hyperfine field of that order, which would split it."], "caution": "Some of these results are doubtful; see the notes after them.", "structure": {"cell": {"a": 3.541, "c": 3.721}, "sites": [["Ni", "2e", 0, 0.5, 0.5], ["Ir", "1a", 0, 0, 0], ["Si", "1c", 0.5, 0.5, 0]], "relaxed_in": "r²SCAN", "starting_structure": "a calculated one from the Alexandria database"}, "values": {"sites": {"Ni": {"Vzz_1e21_V_per_m2": 2.05, "asymmetry": 0.98, "isotope": "61Ni", "quadrupole_coupling_size_MHz": 8.04, "highest_NQR_line_MHz": 4.62}, "Ir": {"Vzz_1e21_V_per_m2": -22.6, "asymmetry": 0.0, "Vzz_axis": "along c", "isotope": "191Ir", "quadrupole_coupling_size_MHz": 446, "highest_NQR_line_MHz": 223}, "Si": {"Vzz_1e21_V_per_m2": 2.18, "asymmetry": 0.0}}}, "ground_state": {"method": "r²SCAN", "program": "our DFT code", "energy_above_hull_meV_per_atom": 51, "magnetic_order": "ferromagnetic"}, "notes_on_the_results": {"notes": ["By Löwdin's projections in our DFT code, Ir's d orbitals hold 8.12 electrons, and dxy + dx²−y² − (dxz + dyz)/2 − dz² is −0.08, with z along the axis of Vzz. These counts move charge from anions to cations, so they compare only between sites with like neighbours, and to about 0.03 electron. A positive imbalance makes Vzz more positive, but uneven p orbitals, which aren't counted, often outweigh it.", "The gradient at Ir is less sure than the known error says.", "The gradient at Ni is less sure than the known error says. In our repeats of gradients over 0.3 × 10²¹ V/m² that passed our other checks, our DFT code's and VASP's sizes differed by over a quarter at 17 of 48 sites of Ni, against 4% of the sites of most other elements.", "At Ni and Si, a coarser mesh of k-points may change the gradient by up to a quarter, or by 0.04 × 10²¹ V/m² where it is small.", "Where the asymmetry is near 1, Vzz's sign and axis say little.", "The remaining notes are on the crystal's structure and ground state.", "Another structure of this formula, one from Alexandria in space group Fmmm, lies 32 meV per atom below the crystal.", "DFT often gives a metal weak moments that the real one lacks, so this one's may not be real."]}, "run_times": {"this_property": ["Our DFT code, r²SCAN single point with electric field gradients (4 atoms, 20,328 k-points, spin-polarised): 59 s on 16 vCPUs (Intel Xeon).", "Our DFT code, r²SCAN single point with electric field gradients on a coarser k-mesh as a check (4 atoms, 8,192 k-points, spin-polarised): 1.7 min on 4 vCPUs (Intel Xeon).", "Our DFT code, r²SCAN single point (4 atoms, 4,704 k-points, spin-polarised): 96 s on 4 vCPUs (Intel Xeon).", "Together these used 29 vCPU-minutes."]}}